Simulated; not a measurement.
{"formula": "Y3Cu6Sn5", "space_group": "Immm", "property": "plasma frequency and Fermi velocity", "method": {"name": "r²SCAN", "program": "The DFT code and BoltzTraP2 26.3.1", "known_error": "In our tests on 28 metals, its plasma frequencies missed the measured ones by 13% in the median and were mostly too high, most of all in the magnets Fe and FeSn, at 1.7 and 2.6 times the measured."}, "notes": ["BoltzTraP2 interpolated the bands from 2392 irreducible k-points. The sums over the Fermi surface are at 300 K, without spin–orbit coupling. The plasma frequency is Drude's, unscreened. All electrons are taken to have one mean free path λ, which isn't calculated. Correlations that make electrons heavier are left out.", "The remaining notes are on the crystal's structure and ground state.", "r²SCAN puts grey tin, the reference for Sn, about 0.1 eV per atom too far below white tin, the metal (against the real difference in Mehl et al., arXiv:2010.07168). So a metal's formation energy can be about 0.1 eV too high for each Sn atom, as our fit to measured intermetallics also finds, with a wide scatter. That changes its energy above the hull only where elemental Sn is a competing phase."], "structure": {"cell": {"a": 4.277, "b": 9.892, "c": 12.757}, "sites": [["Y", "2a", 0, 0, 0], ["Y", "4i", 0, 0, 0.3124], ["Cu", "4h", 0, 0.1945, 0.5], ["Cu", "8l", 0, 0.2868, 0.1267], ["Sn", "2d", 0.5, 0, 0.5], ["Sn", "8l", 0, 0.3523, 0.3358]], "relaxed_in": "r²SCAN", "starting_structure": "a calculated one from the Alexandria database"}, "values": {"plasma_frequency_eV": 3.3, "rms_fermi_velocity_1e5_m_per_s": 5.57, "resistivity_times_mean_free_path_1e-16_ohm_m2": 26.7, "lowest_plasma_frequency_eV": 2.57, "highest_plasma_frequency_eV": 3.81, "resistivity_times_mean_free_path_along_best_axis_1e-16_ohm_m2": 19.8, "resistivity_times_mean_free_path_along_worst_axis_1e-16_ohm_m2": 43.8}, "ground_state": {"method": "r²SCAN", "program": "dft", "energy_above_hull_meV_per_atom": 20, "magnetic_order": "none"}, "notes_on_the_results": {"notes": ["The plasma frequency is 3.81 eV along a, 3.38 along b and 2.57 along c, with a root mean square of 3.30. On their own k-mesh, these sums have 0.26 states per eV and atom at the Fermi level.", "The resistivity times λ is 19.8 × 10⁻¹⁶ Ω m² along a, 25.6 along b and 43.8 along c, with a harmonic mean of 26.7."]}, "run_times": {"this_property": ["r²SCAN single point with band energies, 11 runs (14 atoms, 160 k-points): from 12 s (bands at 54 k-points) to 57 s (bands at 901 k-points) on 16 vCPUs (AMD EPYC), summing to 6.6 min.", "BoltzTraP2, band interpolation and Boltzmann transport, 5 runs (14 atoms, 7 bands): from 5 s (54 irreducible k-points) to 36 s (2,392 irreducible k-points) on 4 vCPUs (AMD EPYC), summing to 61 s.", "Together these used 1.8 vCPU-hours."]}}